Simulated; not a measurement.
{"conductor": "RuAl (CsCl type)", "boundary": "Σ7 (321)[-111] symmetric tilt boundary", "disorientation_deg": 38.2, "guest": "Si in place of Al", "series": ["The resistance that guests add to the Σ7 (321)[-111] symmetric tilt boundary of RuAl (CsCl type)", "The resistance that Si adds to conductors' grain boundaries"], "method": "Landauer transmission at zero bias between two semi-infinite perfect crystals, from plane-wave PAW DFT in our DFT code, in r²SCAN, PBEsol and LAK (the meta-GGA of Lebeda, Aschebrock and Kümmel), all on one structure. The junction's potential comes from a slab of 122 atoms, with about 15 Å or more of each crystal, k-points that span 38 Å or more, a Gaussian smearing of 0.1 eV and no search for lower electronic states. Each crystal's potential comes from a bulk run of its own. The plane waves fade out smoothly around 450 eV in r²SCAN, 360 eV in PBEsol and 570 eV in LAK. The conductance per area, G, is averaged over the electrons' energies at 300 K, with the atoms at rest, and is summed over 506 inequivalent k-points in r²SCAN, which the program refined. With G₁ and G₂ the perfect crystals' ballistic conductances, the specific resistance is 1/G − (1/G₁ + 1/G₂)/2, a formula that takes the arriving electrons' directions to be randomised. 1 fΩ m² is 10⁻¹⁵ Ω m². Those sizes and methods are of the cell with 3.0 guests per nm². The clean boundary has the same cutoffs, in its own repeat.", "structure_found_by": "The clean boundary is flat, ordered and at 0 K. 764 trials on interatomic potentials, ranked by the learned potential PET-MAD, proposed its forms, at the crystal's own composition. r²SCAN relaxed the best in a periodic bicrystal, whose boundaries are about 12 Å apart, and this is the lowest that ended soundly, or the simplest that ties with it. It was then set between two perfect crystals at r²SCAN's lattice, which were held at the offset of that bicrystal's grains, and r²SCAN relaxed the 19 Å between them again, in a slab with about 7 Å or more of each. At 1.0 guests per nm², a learned potential proposed the guest's sites, r²SCAN relaxed 7 of them, and the lowest sound one was taken. Each denser cell starts from that site in a smaller repeat, with no new search, so it needn't be the lowest form at its coverage, and whether it would form wasn't calculated. Every cell was relaxed as a bicrystal with guests at one of its two boundaries, whose grains could part and slide, and then between perfect crystals as the clean one was. The guests are an ordered array, and not a random one. The dilute guest had no moment over 0.1 μB, so no cell has spin.", "tests": "On 15 ordered grain boundaries in 11 conductors, 25 Å of each crystal in the slab changed the resistance by at most 0.5%. Relaxing a region about 10 Å thicker around each of those boundaries changed its resistance by at most 2%. As a second code, SIESTA with TBtrans repeated 200 of our smaller ordered boundaries in PBEsol, on the same structures and by the same formula. Of those, 95 had a guest, and 183 were drawn at random. It gave no result on 2 more. Our DFT code's whole resistance differed from SIESTA's by a median 1.3%, and by at most 20%. In seven null tests, in which the guest was the host's own atom in a shaken supercell, the resistance came within 1.5% of the clean boundary's, and our margin for a real change is twice that. Without the refined run, what the guests add in the main method moved by a median 0.2% of the clean boundary's resistance, and by at most 3%, in 51 cells of 19 cases. A null test at copper's coherent twin was then 3.6% off, so without that run the margin is 7% at a boundary that reflects under a tenth.", "lab_check": "We found no usable measurement of what a known amount of an impurity adds to a boundary's resistance. On elemental metals' clean boundaries this method missed its lab check, as in earlier studies, since real polycrystals resisted up to several times as much.", "the_dilute_site": {"about": "In r²SCAN, PBEsol and RPBE, on r²SCAN's structures, scaled to each method's lattice, at a fixed length and at 0 K. A negative energy favours the boundary over the guest's lowest such site in the bulk. In 20 tests, twice the area moved such an energy by about 0.04 eV on average (3 to 6% of the mean size), and by 0.2 eV at most. The lab check above isn't of these energies.", "sort": "in place of Al", "distance_from_the_boundary's_plane_A": 0.08, "segregation_energy_eV": {"r²SCAN": -0.24, "PBEsol": -0.23, "RPBE": -0.25}}, "by_coverage": [{"guests_per_nm2": 1.0, "guests'_spacing_along_their_rows_and_between_those_A": [9.4, 10.6], "doubts": ["Some of these results are doubtful; see the notes after them."], "results": {"r²SCAN": {"specific_resistance_fOhm_m2": 1.1, "conductance_per_fOhm_m2": 0.5475, "perfect_crystal's_ballistic_conductance_per_fOhm_m2": 1.37, "percent_of_channels_reflected": 60.0, "program's_estimate_of_the_k_sum's_error_in_the_conductance_percent": 0.8}, "PBEsol": {"specific_resistance_fOhm_m2": 1.05, "conductance_per_fOhm_m2": 0.5613, "perfect_crystal's_ballistic_conductance_per_fOhm_m2": 1.37, "percent_of_channels_reflected": 59.0, "program's_estimate_of_the_k_sum's_error_in_the_conductance_percent": 0.8}, "LAK": {"specific_resistance_fOhm_m2": 1.15, "conductance_per_fOhm_m2": 0.5314, "perfect_crystal's_ballistic_conductance_per_fOhm_m2": 1.36, "percent_of_channels_reflected": 61.0, "program's_estimate_of_the_k_sum's_error_in_the_conductance_percent": 0.7}}, "clean_boundary's_specific_resistance_fOhm_m2": {"r²SCAN": 1.12, "PBEsol": 1.07, "LAK": 1.18}, "added_resistance_fOhm_m2": {"r²SCAN": -0.02, "PBEsol": -0.02, "LAK": -0.03}, "added_as_percent_of_the_clean": {"r²SCAN": -2, "PBEsol": -2, "LAK": -3}, "agreement": "The change is within our margin of 3% in every method.", "in_r²SCAN": {"guest's_neighbours_within_1.25_times_its_shortest_bonds_A": {"Ru": [2.36, 2.38, 2.39, 2.42, 2.45, 2.45, 2.66], "Al": [2.7, 2.76, 2.96]}, "widening_over_the_clean_boundary_A": -0.02, "grains'_slide_from_the_start_A": 0.31, "largest_change_in_a_distance_under_3.5_A_from_the_start_A": 0.41, "guest's_Bader_charge_e": 0.72}, "notes_on_the_results": {"doubts": ["In r²SCAN and PBEsol and LAK this cell or the clean one lacks the second, refined self-consistent run, so their difference is less sure."]}}, {"guests_per_nm2": 3.0, "guests'_spacing_along_their_rows_and_between_those_A": [5.2, 6.5], "doubts": ["Some of these results are doubtful; see the notes after them."], "results": {"r²SCAN": {"specific_resistance_fOhm_m2": 1.05, "conductance_per_fOhm_m2": 0.5601, "perfect_crystal's_ballistic_conductance_per_fOhm_m2": 1.37, "percent_of_channels_reflected": 59.1, "program's_estimate_of_the_k_sum's_error_in_the_conductance_percent": 0.8}, "PBEsol": {"specific_resistance_fOhm_m2": 1.01, "conductance_per_fOhm_m2": 0.5751, "perfect_crystal's_ballistic_conductance_per_fOhm_m2": 1.37, "percent_of_channels_reflected": 58.0, "program's_estimate_of_the_k_sum's_error_in_the_conductance_percent": 0.8}, "LAK": {"specific_resistance_fOhm_m2": 1.11, "conductance_per_fOhm_m2": 0.5434, "perfect_crystal's_ballistic_conductance_per_fOhm_m2": 1.36, "percent_of_channels_reflected": 60.2, "program's_estimate_of_the_k_sum's_error_in_the_conductance_percent": 0.8}}, "clean_boundary's_specific_resistance_fOhm_m2": {"r²SCAN": 1.12, "PBEsol": 1.07, "LAK": 1.18}, "added_resistance_fOhm_m2": {"r²SCAN": -0.06, "PBEsol": -0.06, "LAK": -0.07}, "added_as_percent_of_the_clean": {"r²SCAN": -6, "PBEsol": -6, "LAK": -6}, "agreement": "All 3 methods with a value have it lower the resistance, by 6%.", "in_r²SCAN": {"guest's_neighbours_within_1.25_times_its_shortest_bonds_A": {"Ru": [2.35, 2.36, 2.4, 2.4, 2.45, 2.46, 2.71], "Al": [2.72, 2.73]}, "widening_over_the_clean_boundary_A": -0.05, "grains'_slide_from_the_start_A": 0.23, "largest_change_in_a_distance_under_3.5_A_from_the_start_A": 0.27, "guest's_Bader_charge_e": 0.75}, "notes_on_the_results": {"doubts": ["In r²SCAN and PBEsol and LAK this cell or the clean one lacks the second, refined self-consistent run, so their difference is less sure."]}}], "the_boundary": {"about": "In r²SCAN, for the clean boundary in the periodic bicrystal. A bond joins unlike atoms within 3.23 Å. An atom is disturbed if its neighbours lie, as a root mean square, over a tenth of the shortest bond from their places in either grain.", "lattice_constants_A": [2.983, 2.983, 2.983], "energy_J_m2": 1.542, "excess_volume_A3_per_A2": 0.24, "repeat's_area_A2": 33.3, "the_boundary's_plane_is": "no mirror or glide plane", "disturbed_atoms_per_nm2": 36.0, "net_bonds_missing_per_nm2": 9.0, "shortest_distances_A": {"bicrystal": {"Al–Al": 2.7, "Al–Ru": 2.43, "Ru–Ru": 2.59}, "bulk": {"Al–Al": 2.98, "Al–Ru": 2.58, "Ru–Ru": 2.98}}}, "structure_at_3.0_guests_per_nm2": {"guest's_place_among_the_atoms_between_counted_from_0": 21, "repeat_in_the_plane_A": [[5.1668, 0.0, 0.0], [1.7223, 6.4441, 0.0]], "lower_crystal": {"fills_the_heights_below_A": 3.224, "vectors_A": [[-5.1668, 0.0, 0.0], [-1.7223, -6.4441, 0.0], [1.7223, 2.3015, 0.7972]], "atoms_A": [["Ru", 3.503, 5.874, 3.622], ["Al", 4.364, 6.334, 6.014]]}, "atoms_between_A": [["Al", 6.08, 5.874, 3.621], ["Ru", 3.501, 5.875, 3.621], ["Al", 0.929, 1.737, 4.433], ["Ru", 3.509, 1.733, 4.429], ["Al", 2.623, 4.023, 5.207], ["Ru", 5.211, 4.031, 5.211], ["Al", 4.359, 6.343, 6.013], ["Ru", 1.775, 6.337, 6.002], ["Ru", 1.783, 2.194, 6.843], ["Al", 4.383, 2.192, 6.846], ["Ru", 3.488, 4.479, 7.578], ["Al", 6.075, 4.497, 7.584], ["Al", 0.906, 0.33, 8.391], ["Ru", 3.505, 0.355, 8.398], ["Al", 2.727, 2.676, 9.245], ["Ru", 5.313, 2.674, 9.289], ["Al", 4.284, 4.927, 9.855], ["Ru", 1.743, 4.922, 10.044], ["Al", 4.367, 0.903, 10.704], ["Ru", 1.811, 0.86, 10.793], ["Ru", 5.267, 5.371, 12.079], ["Si", 2.808, 5.412, 12.087], ["Ru", 3.438, 3.044, 12.096], ["Al", 0.865, 2.934, 12.113], ["Ru", 1.817, 0.845, 13.388], ["Al", 4.373, 0.876, 13.473], ["Ru", 1.755, 4.897, 14.129], ["Al", 4.301, 4.901, 14.312], ["Ru", 5.317, 2.645, 14.891], ["Al", 2.733, 2.656, 14.932], ["Al", 0.913, 0.3, 15.785], ["Ru", 3.513, 0.329, 15.779], ["Al", 6.088, 4.47, 16.586], ["Ru", 3.501, 4.452, 16.596], ["Al", 4.391, 2.164, 17.333], ["Ru", 1.793, 2.166, 17.332], ["Al", 4.367, 6.315, 18.163], ["Ru", 1.783, 6.307, 18.174], ["Al", 2.634, 3.992, 18.968], ["Ru", 5.221, 4.004, 18.961], ["Al", 0.94, 1.707, 19.741], ["Ru", 3.519, 1.703, 19.747], ["Al", 6.091, 5.842, 20.556], ["Ru", 3.51, 5.842, 20.552], ["Al", 4.374, 3.54, 21.349], ["Ru", 1.793, 3.537, 21.353]], "upper_crystal": {"fills_the_heights_above_A": 21.747, "vectors_A": [[5.1668, 0.0, 0.0], [1.7223, 6.4441, 0.0], [-1.7223, -2.3015, 0.7972]], "atoms_A": [["Ru", 5.24, -0.145, 18.159], ["Al", 4.379, -0.606, 20.551]]}}, "run_times": ["r²SCAN relaxation between two leads, in our DFT code (82 atoms): 14 s on one H200.", "r²SCAN relaxation of a bicrystal and its third vector, in our DFT code, 2 runs (180 atoms): 147 to 291 s each on 32 vCPUs (AMD EPYC, AMD EPYC 9755).", "r²SCAN relaxation between two leads, in our DFT code, 2 runs (82 to 246 atoms): 87 to 440 s each on 32 vCPUs (AMD EPYC 9755, Intel Xeon).", "r²SCAN transmission in our DFT code (366 atoms): 488 s on one H100.", "PBEsol transmission in our DFT code (366 atoms): 384 s on one H100.", "LAK transmission in our DFT code (366 atoms): 595 s on one H100.", "r²SCAN transmission in our DFT code, 2 runs (122 atoms): 946 to 1,322 s each on 32 vCPUs (AMD EPYC 9755, Intel Xeon).", "PBEsol transmission in our DFT code, 2 runs (122 atoms): 525 to 797 s each on 32 vCPUs (AMD EPYC, AMD EPYC 9755).", "LAK transmission in our DFT code, 2 runs (122 atoms): 1,118 to 1,176 s each on 32 vCPUs (AMD EPYC 9755, Intel Xeon).", "r²SCAN relaxation of a bicrystal and its third vector, in our DFT code, 2 runs (60 atoms): 143 to 223 s each on 16 vCPUs (AMD EPYC, AMD EPYC 9755)."]}